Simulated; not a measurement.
{"formula": "CuSe", "space_group": "Cmcm", "property": "electric field gradients and quadrupole couplings", "method": {"name": "r²SCAN+rVV10", "program": "dft", "known_error": "In our tests on 74 crystals, 83 quadrupole couplings of various elements lay typically 10% from the measured ones, and within 25% four times in five, though small ones can be far off."}, "notes": ["The gradients are for atoms at rest. Vzz is the tensor's principal value of largest size. A coupling is the size of eQVzz/h, for the isotope's tabulated quadrupole moment Q (Stone, IAEA, INDC(NDS)-0833, 2021). A site's number counts its element's sites in the structure's order.", "The remaining notes are on the crystal's structure and ground state.", "A crystal with this formula and space group has been made, but this one began from another, predicted structure, and needn't have the same arrangement of atoms."], "caution": "Some of these results are doubtful; see the notes after them.", "structure": {"cell": {"a": 3.935, "b": 6.94, "c": 17.211}, "sites": [["Cu", "4c", 0, 0.0323, 0.25], ["Cu", "8f", 0, 0.2791, 0.5515], ["Se", "4c", 0, 0.362, 0.25], ["Se", "8f", 0, 0.3866, 0.0888]], "relaxed_in": "r²SCAN+rVV10", "starting_structure": "a calculated one from the Alexandria database"}, "values": {"sites": {"Cu1": {"Vzz_1e21_V_per_m2": 7.74, "asymmetry": 0.05, "Vzz_axis": "along c", "isotope": "63Cu", "quadrupole_coupling_size_MHz": 41.2, "highest_NQR_line_MHz": 20.6}, "Cu2": {"Vzz_1e21_V_per_m2": 3.72, "asymmetry": 0.12, "Vzz_axis": "towards a neighbouring Se", "isotope": "63Cu", "quadrupole_coupling_size_MHz": 19.8, "highest_NQR_line_MHz": 9.92}, "Se1": {"Vzz_1e21_V_per_m2": 35.2, "asymmetry": 0.04}, "Se2": {"Vzz_1e21_V_per_m2": 20.2, "asymmetry": 0.04}}}, "ground_state": {"method": "r²SCAN+rVV10", "program": "dft", "energy_above_hull_meV_per_atom": 75, "magnetic_order": "none"}, "notes_on_the_results": {"notes": ["At Cu2, a coarser mesh of k-points changes the gradient by 6%.", "By Löwdin's projections, Cu1's d orbitals hold 9.75 electrons, and dxy + dx²−y² − (dxz + dyz)/2 − dz² is −0.09, with z along the axis of Vzz; Cu2's d orbitals hold 9.72 electrons, and dxy + dx²−y² − (dxz + dyz)/2 − dz² is +0.02, with z along the axis of Vzz. These counts move charge from anions to cations, so they compare only between sites with like neighbours, and to about 0.03 electron. A positive imbalance makes Vzz more positive, but uneven p orbitals, which aren't counted, often outweigh it.", "At Se1 and Se2, a coarser mesh of k-points may change the gradient by up to a quarter, or by 0.04 × 10²¹ V/m² where it is small.", "The remaining notes are on the crystal's structure and ground state.", "The crystal lies 75 meV per atom above another structure of this formula, one from our own calculations in space group P-3m1.", "Another structure of this formula, one from the Materials Project in space group P6_3/mmc, lies 50 meV per atom below the crystal."]}, "run_times": {"this_property": ["r²SCAN+rVV10 single point with electric field gradients, 2 runs (12 atoms): 41 s (507 k-points) and 1.7 min (1,024 k-points) on 16 vCPUs (Intel Xeon).", "r²SCAN+rVV10 single point (12 atoms, 507 k-points): 34 s on 16 vCPUs (Intel Xeon).", "Together these used 47 vCPU-minutes."]}}